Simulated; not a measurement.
{"formula": "InGaSe3", "space_group": "Cmc2_1", "property": "orbital make-up of the electronic states", "method": {"name": "r²SCAN+rVV10, with Löwdin's projections of the states", "program": "our DFT code", "known_error": "In our tests on 61 crystals, our DFT code and VASP agreed within 0.05 eV on a centre and 1 point on a share nine times in ten, but another choice of orbitals often changes a share by 10 to 60% of itself, and typically moves a centre by 0.1 eV, or by 0.3 for an early metal's d and 0.7 for a metal's p."}, "notes": ["Our DFT code projects the states on free atoms' orbitals, made orthogonal by Löwdin's method, and our own script averages over energy, so counts and shares are approximate.", "A shell's centre is the mean energy of the middle 80% of its filled states, over all its element's atoms, and its marks are the means around their 10% and 90% points. Its count includes its share of the bonds, so a formally empty shell has one too.", "Energies are from the valence-band top, and states are counted down to −17 eV. A shell may have gaps between its marks, so its centre is a mean and needn't be a level. Weight in a distant band can pull a mark far out, and the centre too.", "The shares of the highest filled and the lowest empty state are means over any states that are degenerate with them. Those within 0.3 eV can differ, since a flatter band nearby can outweigh that state.", "The rest of the states lies in shells that aren't named, such as most elements' outer s, or in no orbital, as between the atoms.", "These states are calculated without spin–orbit coupling, which would split In 5p and Se 4p.", "The remaining notes are on the crystal's structure and ground state.", "The gap in r²SCAN+rVV10 is typically 20 to 30% too narrow, by our tests."], "values": {"filled_shells": {"In 5s": {"electrons_per_atom": 1.0, "centre_eV": -5.6, "lower_mark_eV": -11.2, "upper_mark_eV": -3.0}, "In 5p": {"electrons_per_atom": 1.6, "centre_eV": null, "lower_mark_eV": null, "upper_mark_eV": -1.2}, "Ga 4s": {"electrons_per_atom": 1.0, "centre_eV": -6.73, "lower_mark_eV": -13.0, "upper_mark_eV": -4.1}, "Ga 4p": {"electrons_per_atom": 1.7, "centre_eV": null, "lower_mark_eV": null, "upper_mark_eV": -1.4}, "Se 4p": {"electrons_per_atom": 4.5, "centre_eV": -2.1, "lower_mark_eV": -5.2, "upper_mark_eV": -0.4}}, "shares_within_0.3_eV_of_the_valence_band_top_percent": {"Se 4p": 96, "In 5p": 1, "Ga 4p": 1, "the rest": 2}, "shares_within_0.3_eV_of_the_conduction_band_bottom_percent": {"In 5s": 41, "Se 4p": 35, "Ga 4s": 6, "Ga 4p": 3, "In 5p": 2, "the rest": 14}, "shares_of_the_highest_filled_state_percent": {"Se 4p": 97, "In 5p": 1, "the rest": 2}, "shares_of_the_lowest_empty_state_percent": {"In 5s": 43, "Se 4p": 29, "Ga 4s": 9, "Ga 4p": 2, "the rest": 17}}, "structure": {"cell": {"a": 3.929, "b": 20.22, "c": 6.448}, "sites": [["In", "4a", 0, 0.1655, 0], ["Ga", "4a", 0, 0.383, 0.0586], ["Se", "4a", 0, 0.0632, 0.7089], ["Se", "4a", 0, 0.2778, 0.2459], ["Se", "4a", 0, 0.3994, 0.6951]], "relaxed_in": "r²SCAN+rVV10", "starting_structure": "a calculated one from the Alexandria database"}, "ground_state": {"method": "r²SCAN+rVV10", "program": "our DFT code", "energy_above_hull_meV_per_atom": 0, "magnetic_order": "none"}, "notes_on_the_results": {"notes": ["Part of In 5p lies far down, among the s bands, which pull its lower mark down to −12.9 eV, and can pull its centre too, which comes out at −5.34 eV, so neither is given as a value.", "Part of Ga 4p lies far down, among the s bands, which pull its lower mark down to −12.6 eV, and can pull its centre too, which comes out at −5.22 eV, so neither is given as a value."]}, "run_times": {"this_property": ["Our DFT code, r²SCAN+rVV10 single point with density of states (10 atoms, 196 k-points, 2,025-point k-mesh for the density of states): 76 s on 16 vCPUs (AMD EPYC)."]}}